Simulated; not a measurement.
{"formula": "C8H7CdFO6", "space_group": "P-1", "property": "spin–orbit splittings at the band edges", "method": {"name": "r²SCAN with spin–orbit coupling", "program": "dft", "known_error": "In our tests on 11 semiconductors with no atom heavier than tellurium, r²SCAN's split-off energies were typically 5% under the measured ones (in Carrier and Wei, arXiv:cond-mat/0403409), while its gaps are usually too narrow, and its spin splittings have had only one test against measurement (Sakano et al., arXiv:1205.3005)."}, "notes": ["The bands, and so the gap, were made self-consistent with spin–orbit coupling, with no atom moved.", "The crystal has an inversion, which with time reversal keeps every level twofold, so no band's spins are split.", "Coordinates of k are in the reciprocal axes of the conventional cell.", "The remaining notes are on the crystal's structure and ground state.", "The gap in r²SCAN+rVV10 is typically 20 to 30% too narrow, by our tests."], "structure": {"cell": {"a": 6.788, "b": 7.224, "c": 10.756, "alpha": 103.43, "beta": 94.27, "gamma": 115.89}, "sites": [["Cd", "2i", 0.2407, 0.1957, 0.4473], ["H", "2i", 0.0242, 0.7642, 0.3223], ["H", "2i", 0.1126, 0.3477, 0.2482], ["H", "2i", 0.1713, 0.6873, 0.0691], ["H", "2i", 0.2024, 0.4858, 0.8573], ["H", "2i", 0.2188, 0.0581, 0.1008], ["H", "2i", 0.2698, 0.8425, 0.299], ["H", "2i", 0.3583, 0.5192, 0.306], ["C", "2i", 0.2004, 0.7578, 0.9895], ["C", "2i", 0.2161, 0.6442, 0.8706], ["C", "2i", 0.2272, 0.9648, 0.0086], ["C", "2i", 0.2584, 0.7362, 0.7684], ["C", "2i", 0.2702, 0.0537, 0.9065], ["C", "2i", 0.2857, 0.9453, 0.7859], ["C", "2i", 0.2908, 0.616, 0.6448], ["C", "2i", 0.3221, 0.0534, 0.6799], ["O", "2i", 0.1568, 0.9831, 0.5878], ["O", "2i", 0.1432, 0.8747, 0.2945], ["O", "2i", 0.2025, 0.4128, 0.6194], ["O", "2i", 0.2554, 0.3647, 0.2863], ["O", "2i", 0.4053, 0.721, 0.5754], ["O", "2i", 0.5077, 0.2105, 0.6902], ["F", "2i", 0.2974, 0.2546, 0.9249]], "relaxed_in": "r²SCAN+rVV10", "starting_structure": "a measured one from the Crystallography Open Database"}, "values": {"r²SCAN_gap_without_the_coupling_eV": 3.77, "r²SCAN_gap_with_the_coupling_eV": 3.77, "valence_top_at": "near k = (0.42, −0.58, 0.5)", "conduction_bottom_at": "Γ", "valence_spin_splitting_meV": 0, "valence_spin_splitting_coefficient_α_eV_Å": 0, "conduction_spin_splitting_meV": 0, "conduction_spin_splitting_coefficient_α_eV_Å": 0}, "ground_state": {"method": "r²SCAN+rVV10", "program": "dft", "energy_above_hull_meV_per_atom": 173, "magnetic_order": "none"}, "notes_on_the_results": {"notes": ["Without the coupling, neither edge is a threefold level that lies clear of the other bands, so no split-off energy is given."]}, "run_times": {"this_property": ["r²SCAN single point, 2 runs (46 atoms): 9 s (24 k-points) and 29 s (90 k-points) on 16 vCPUs (AMD EPYC).", "r²SCAN single point with band energies, 3 runs (46 atoms, 24 k-points): from 13 s (bands at 30 k-points) to 32 s (bands at 105 k-points) on 16 vCPUs (AMD EPYC), summing to 67 s.", "r²SCAN+SOC single point with band energies (46 atoms, 24 k-points, with a search for the band edges over many further k-points): 35 s on 16 vCPUs (AMD EPYC).", "Together these used 37 vCPU-minutes."]}}